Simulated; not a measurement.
{"formula": "BaOsGa3", "space_group": "Pm-3m", "property": "optical response and colour of a metal", "method": {"name": "r²SCAN", "program": "dft", "known_error": "In our tests on 21 metals, its reflectance near 633 nm missed the measured one by 4 percentage points in the median, but by 19 to 28 in copper, TiN and AuAl₂, and in an earlier test by 38 in VN."}, "notes": ["The spectrum is that of independent particles, without local fields or spin–orbit coupling. The free electrons' damping isn't calculated, but taken as 0.1 eV. The transitions between bands are smeared by 0.1 eV, and their lifetimes, which would smooth peaks and dips, are left out.", "A reflectance is a flat surface's at normal incidence, and the colour is that of its mirror reflection in daylight. They and ε are means over polarisations. The film is free-standing and has that mean ε, and the sunlight is AM1.5G. The sphere is far smaller than the wavelength, and a value for a range is a mean over photon energy.", "The lowest plasmon is taken as the first energy at which ε₁ rises through zero with an ε₂ under 2, or under 5 if that zero is sharp. The strongest peak of energy loss can lie far higher. Over 8 eV ε₁ often grazes zero, so the plasmon can be many eV wide, and another zero could have counted. Its energy hasn't been tested against measurement."], "values": {"unscreened_plasma_energy_of_free_electrons_eV": 2.92, "lowest_plasmon_eV": 12.62, "interband_onset_eV": 0.43, "reflectance_percent": {"450 nm": 43, "550 nm": 39, "633 nm": 37, "650 nm": 36}, "permittivity_at_633_nm": {"ε1": 14, "ε2": 7.0}, "interband_ε2": {"0.5 eV": 1.8, "0.75 eV": 5.6, "1 eV": 9.0, "1.25 eV": 9.2, "1.5 eV": 6.7, "2 eV": 7.4, "3 eV": 15, "5 eV": 8.4}, "colour_CIELAB": {"L*": 69, "a*": -1, "b*": -4, "C*": 4}, "sunlight_absorbed_by_an_opaque_piece_percent": 62, "daylight_through_a_10_nm_film_percent": 35, "absorption_of_a_small_sphere_in_water_um2_per_um3": {"400 to 700 nm": 7.6, "700 to 1350 nm": 5.2}, "mean_interband_ε2_from_800_to_2500_nm": 7.1}, "structure": {"cell": {"a": 4.849}, "sites": [["Ba", "1a", 0, 0, 0], ["Os", "1b", 0.5, 0.5, 0.5], ["Ga", "3c", 0, 0.5, 0.5]], "relaxed_in": "r²SCAN", "starting_structure": "a calculated one from the Alexandria database"}, "ground_state": {"method": "r²SCAN", "program": "dft", "energy_above_hull_meV_per_atom": 0, "magnetic_order": "none"}, "notes_on_the_results": {"notes": ["The mean ε₁ first rises through zero at 0.64 eV, but with an ε₂ of 7.1 that is too damped to count as a plasmon. The lowest zero that is sharp, or has little loss, is the plasmon at 12.62 eV.", "Up to 8 eV, the mean ε₂ of the transitions between bands has local peaks of 9.7 at 1.2 eV, 16 at 3.2 eV, 22 at 4.3 eV and 5.2 at 7.6 eV. It first reaches 1 at 0.43 eV. A clear window, in which it stays under 1 just above the plasmon, is looked for only where the plasmon lies under 5 eV.", "Between 0.5 and 5 eV, a small sphere of it in water absorbs with its most prominent peak at 4.04 eV, where its cross-section for each volume is 26 μm² per μm³ and ε is 2.6 + 14i. By 5 eV that cross-section has risen further, to 64. The sphere's plasmon needs ε₁ near −3.5 and a small ε₂."]}, "run_times": {"this_property": ["r²SCAN single point with independent-particle optics (5 atoms, 9×9×9 k-mesh, 76 bands, k·p interpolation between the k-points): 26 s on 4 vCPUs (Intel Xeon)."]}}